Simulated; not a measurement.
{"material": "amorphous SiO₂/largely crystalline HfO₂ with an oxide layer of 75% Ti and 25% Be", "family": "dipole layers between amorphous silica and largely crystalline hafnia", "design": {"dopant": "Ti", "codopant": "Be", "share": 25}, "added_cations_1e14_per_cm2": {"Be": 1.81, "Ti": 5.44}, "method": "Learned potentials made this structure. NEP89 quenched the two films, and PET-MAD relaxed them, and then, with every mass set to 25 u, melted the middle of the stack at 5000 K, held it at 3200 K for 4.5 ps, cooled it to 1400 K in 9 ps and then to 100 K, and relaxed it. r²SCAN at 500 eV (PAW, Γ point, dipole correction) then relaxed it for up to 12 steps, towards 0.12 eV/Å. Atoms tagged 0 stayed where the potentials put them, and those tagged 2 moved as one body. The undoped stacks' and crystalline oxides' values were calculated beforehand in the DFT code, with the same PAW files. A threshold shift is the vacuum step of a blank, which is the same stack with a layer of HfO₂, less this stack's.", "check_against_measurements": "This method missed its check: for six elements, differences between mean shifts were 0.32 V off, where 0.25 was allowed and predicting no change gives 0.44. That supports a large change's direction, and not its size. The other quantities are unchecked. No measured shift was compared for Be. Measured with Ti alone, in other stacks: about +0.25 V for 1 nm of its oxide (Maeng et al., Applied Physics Letters 96, 082905, 2010).", "limits": "There is no silicon channel, gate metal or fixed charge, and the layer was put at the interface by hand. The potentials have no explicit long-range electrostatics. PET-MAD's energies favour large dipoles more than r²SCAN's do, so it probably exaggerates differences between layers. The slab's free faces can set its gap. The melt's height is fixed by an assumed volume for each oxide, which the added thickness mostly repeats.", "note": "This is one small glass. Its step scatters from glass to glass by 0.6 to 1.2 V, depending on the layer, so only the mean of many is a prediction. A state's shares are as the DFT code divides it among the atoms, and another division would give other shares.", "zero_of_the_shifts": "The blank only adds HfO₂ to HfO₂, which should shift nothing, yet its vacuum step lies 0.26 ± 0.05 V from that of the stack with no layer, for an unknown cause. So the zero of these shifts is unsure by about that much, and those from the blank were mostly more negative than the measured ones. This layer's mean shift is negative from the blank and positive from the stack with no layer, so the calculation doesn't show which way it moves a threshold.", "threshold_shift_of_all_cells_V": {"mean": -0.066, "standard_error": 0.066, "cells": 126, "mean_from_the_stack_with_no_layer": 0.199}, "left_out_of_the_mean_because": "the gap was under 0.2 eV", "r2SCAN": {"vacuum_step_hafnia_less_silica_eV": -2.935, "slab_gap_eV": 0.051, "highest_filled_state_shares": {"O": 0.94, "Si": 0.06, "Hf": 0.0, "Be": 0.0, "Ti": 0.0}, "lowest_empty_state_shares": {"O": 0.19, "Si": 0.0, "Hf": 0.04, "Be": 0.0, "Ti": 0.78}, "threshold_shift_V": 1.35, "largest_force_left_eV_per_angstrom": 0.102, "dopants": {"Be": {"effective_coordination_number": 3.32, "oxygen_bond_angstrom": 1.578, "share_of_its_oxygens_on_Si": 0.43, "share_of_its_oxygens_on_Hf": 0.43}, "Ti": {"effective_coordination_number": 4.47, "oxygen_bond_angstrom": 1.891, "share_of_its_oxygens_on_Si": 0.21, "share_of_its_oxygens_on_Hf": 0.75}}, "Si_O_Si_bridges": 43, "oxygens_on_one_Si": 10, "O_O_bonds": 0}, "structure_from_the_learned_potentials": {"cell_angstrom": [10.5, 10.5, 29.0], "elements": "O O Si O O O O Si O O O Si O O O Si O Si Si O O O O O O O Si O Si Si O O O Si O O Si O Si O Si O O O O Si O O Si O Si O O O O Si O O Si O O Si Si O O Si Si O Si Si O O O Hf O Hf O Hf Hf Hf Hf Hf O O O O O Hf O O O O O O O Hf O Hf O Hf O Hf O O Hf O Hf O Hf O O O Hf O O O O Hf O O O O O Hf O Hf Hf O O O Hf O Hf O O O O Hf O Hf O O O O Be Ti O O O O O O Ti O O Ti Ti O O Ti Ti O Be O O O", "tags": "0111011001111001111101001101100101010000011001100000110001111011000011011112221212222212111212112221222111221211112221221212112112111111222221211111111111111111111111", "positions_angstrom": [[8.967, 6.445, 8.513], [6.476, 2.696, 9.535], [1.937, 2.672, 12.024], [4.821, 6.714, 10.165], [9.405, 0.626, 8.4], [8.265, 6.052, 12.705], [9.329, 4.905, 10.66], [9.169, 3.607, 6.645], [5.308, 5.463, 5.686], [5.947, 7.469, 18.402], [7.78, 8.458, 13.143], [7.318, 7.241, 12.14], [4.517, 4.204, 14.833], [7.286, 8.563, 8.277], [1.901, 3.538, 7.926], [0.092, 0.106, 12.441], [7.312, 0.176, 9.891], [2.026, 4.322, 9.334], [8.904, 10.47, 9.786], [2.863, 9.538, 10.095], [4.008, 9.13, 7.766], [3.604, 4.678, 9.446], [6.119, 5.39, 8.118], [0.86, 5.498, 9.187], [3.756, 10.119, 12.6], [2.37, 2.942, 16.218], [3.455, 10.267, 8.762], [0.868, 1.558, 12.62], [2.762, 9.235, 11.671], [6.698, 5.622, 6.567], [3.082, 10.198, 5.604], [9.603, 0.403, 11.2], [2.336, 0.606, 7.938], [6.052, 1.263, 10.015], [7.866, 4.524, 6.219], [3.352, 2.003, 11.729], [9.377, 0.523, 6.773], [7.292, 7.122, 6.211], [1.704, 3.716, 6.324], [3.676, 7.601, 5.471], [1.979, 0.696, 6.343], [3.103, 7.663, 12.028], [5.753, 7.062, 12.472], [3.804, 6.419, 7.65], [4.608, 0.813, 9.284], [5.544, 2.9, 14.664], [5.768, 1.078, 11.641], [8.884, 2.026, 6.32], [8.414, 7.812, 9.188], [9.402, 3.874, 8.23], [4.685, 5.792, 8.842], [0.396, 0.261, 6.195], [1.206, 9.46, 12.102], [9.468, 3.844, 13.064], [2.661, 4.949, 5.761], [9.754, 5.168, 9.135], [0.123, 4.007, 5.962], [0.488, 6.007, 12.515], [8.324, 3.366, 14.146], [6.814, 3.042, 13.634], [7.64, 7.435, 10.586], [7.172, 8.71, 6.643], [9.58, 5.234, 12.206], [1.088, 0.901, 15.312], [8.358, 9.813, 6.274], [4.127, 9.036, 6.15], [3.829, 6.07, 6.068], [2.122, 2.226, 5.767], [4.374, 6.592, 11.737], [4.443, 1.096, 12.509], [5.762, 9.239, 5.977], [9.477, 8.927, 9.611], [7.215, 4.787, 19.81], [6.805, 3.413, 17.795], [9.066, 2.089, 14.84], [3.856, 9.527, 21.995], [0.355, 5.646, 23.475], [2.103, 1.69, 23.098], [2.063, 0.481, 19.375], [7.352, 4.283, 22.005], [4.017, 8.468, 18.171], [2.105, 6.942, 23.103], [9.094, 5.693, 21.523], [7.356, 8.091, 23.529], [9.092, 0.442, 21.511], [0.354, 8.088, 23.525], [5.653, 9.868, 17.751], [0.354, 4.28, 22.0], [7.405, 9.917, 19.889], [8.096, 7.371, 16.076], [5.241, 2.429, 18.894], [5.607, 8.412, 21.714], [3.81, 7.086, 19.697], [2.103, 5.692, 21.519], [1.923, 7.961, 18.368], [5.415, 5.82, 19.425], [7.352, 2.838, 23.527], [7.354, 9.529, 21.995], [9.101, 3.166, 21.711], [9.16, 5.754, 19.365], [9.103, 8.412, 21.711], [0.353, 9.528, 21.996], [7.348, 0.396, 23.469], [9.052, 9.912, 17.906], [7.41, 8.681, 17.548], [0.214, 4.06, 16.051], [9.1, 1.692, 23.097], [5.602, 3.166, 21.713], [0.961, 3.24, 18.032], [5.605, 5.695, 21.521], [0.417, 4.516, 19.637], [0.473, 1.81, 19.684], [9.594, 0.536, 15.95], [10.061, 1.787, 17.467], [3.856, 0.393, 23.468], [2.106, 3.163, 21.708], [0.354, 2.836, 23.52], [9.242, 0.779, 19.364], [5.601, 0.443, 21.509], [3.854, 8.087, 23.525], [0.245, 7.122, 20.017], [2.104, 8.413, 21.711], [8.578, 7.602, 18.834], [5.606, 6.942, 23.107], [2.16, 8.513, 14.615], [9.398, 5.682, 16.095], [5.602, 1.689, 23.098], [10.449, 6.416, 17.698], [3.832, 4.467, 19.905], [0.346, 0.395, 23.468], [5.837, 0.559, 19.379], [7.968, 9.792, 15.664], [1.957, 6.175, 19.424], [6.197, 2.585, 16.127], [3.84, 5.241, 12.362], [0.385, 9.764, 19.729], [7.351, 5.646, 23.485], [9.103, 6.943, 23.107], [3.851, 2.835, 23.527], [3.854, 4.279, 22.002], [2.101, 0.44, 21.515], [2.661, 2.305, 18.735], [3.854, 5.645, 23.477], [3.908, 9.998, 19.807], [3.914, 3.155, 19.065], [1.451, 6.936, 13.866], [9.882, 10.029, 13.837], [7.588, 1.807, 18.844], [3.923, 7.004, 16.694], [1.544, 3.472, 10.677], [8.541, 4.62, 17.74], [4.667, 1.675, 14.021], [8.788, 8.508, 14.587], [0.277, 9.193, 16.491], [2.5, 5.724, 14.737], [3.628, 5.302, 16.398], [10.5, 8.246, 18.456], [2.119, 3.532, 13.439], [8.073, 4.572, 15.177], [1.19, 2.847, 14.998], [1.828, 9.777, 15.858], [2.356, 4.998, 17.746], [3.367, 4.657, 13.689], [10.279, 7.089, 14.735], [5.236, 4.787, 17.635], [2.756, 10.136, 17.456]]}, "structure_after_r2SCAN": {"cell_angstrom": [10.5, 10.5, 29.0], "elements": "O O Si O O O O Si O O O Si O O O Si O Si Si O O O O O O O Si O Si Si O O O Si O O Si O Si O Si O O O O Si O O Si O Si O O O O Si O O Si O O Si Si O O Si Si O Si Si O O O Hf O Hf O Hf Hf Hf Hf Hf O O O O O Hf O O O O O O O Hf O Hf O Hf O Hf O O Hf O Hf O Hf O O O Hf O O O O Hf O O O O O Hf O Hf Hf O O O Hf O Hf O O O O Hf O Hf O O O O Be Ti O O O O O O Ti O O Ti Ti O O Ti Ti O Be O O O", "tags": "0111011001111001111101001101100101010000011001100000110001111011000011011112221212222212111212112221222111221211112221221212112112111111222221211111111111111111111111", "positions_angstrom": [[8.967, 6.445, 8.513], [6.505, 2.722, 9.486], [1.995, 2.771, 11.924], [4.793, 6.806, 10.11], [9.405, 0.626, 8.4], [8.324, 6.316, 12.754], [9.316, 4.976, 10.686], [9.169, 3.607, 6.645], [5.308, 5.463, 5.686], [6.11, 7.958, 18.095], [7.74, 8.74, 12.894], [7.288, 7.391, 12.08], [4.509, 4.439, 14.679], [7.286, 8.563, 8.277], [1.901, 3.538, 7.926], [0.125, 0.23, 12.3], [7.274, 0.147, 9.863], [2.04, 4.359, 9.293], [8.856, 10.484, 9.757], [2.837, 9.548, 10.077], [4.008, 9.13, 7.766], [3.612, 4.696, 9.452], [6.119, 5.39, 8.118], [0.86, 5.498, 9.187], [3.71, 10.285, 12.563], [2.389, 3.162, 16.098], [3.455, 10.267, 8.762], [0.929, 1.646, 12.436], [2.766, 9.345, 11.649], [6.698, 5.622, 6.567], [3.082, 10.198, 5.604], [9.589, 0.495, 11.122], [2.336, 0.606, 7.938], [6.073, 1.319, 9.954], [7.866, 4.524, 6.219], [3.426, 2.158, 11.632], [9.377, 0.523, 6.773], [7.292, 7.122, 6.211], [1.704, 3.716, 6.324], [3.676, 7.601, 5.471], [1.979, 0.696, 6.343], [3.114, 7.775, 12.044], [5.738, 7.17, 12.46], [3.804, 6.419, 7.65], [4.608, 0.813, 9.284], [5.518, 3.133, 14.51], [5.817, 1.116, 11.608], [8.884, 2.026, 6.32], [8.414, 7.812, 9.188], [9.402, 3.874, 8.23], [4.685, 5.792, 8.842], [0.396, 0.261, 6.195], [1.19, 9.501, 12.061], [9.492, 4.182, 13.21], [2.661, 4.949, 5.761], [9.754, 5.168, 9.135], [0.123, 4.007, 5.962], [0.532, 6.206, 12.393], [8.267, 3.63, 14.151], [6.798, 3.407, 13.508], [7.578, 7.385, 10.526], [7.172, 8.71, 6.643], [9.603, 5.456, 12.18], [1.177, 1.142, 14.994], [8.358, 9.813, 6.274], [4.127, 9.036, 6.15], [3.829, 6.07, 6.068], [2.122, 2.226, 5.767], [4.387, 6.693, 11.673], [4.481, 1.224, 12.42], [5.762, 9.239, 5.977], [9.442, 8.932, 9.676], [7.435, 5.387, 19.527], [7.036, 3.914, 17.329], [8.974, 2.312, 14.761], [4.066, 10.148, 21.682], [0.564, 6.267, 23.162], [2.313, 2.312, 22.785], [2.262, 1.032, 19.052], [7.562, 4.904, 21.692], [4.208, 8.974, 17.876], [2.314, 7.564, 22.79], [9.304, 6.314, 21.21], [7.566, 8.712, 23.217], [9.302, 1.064, 21.199], [0.564, 8.71, 23.212], [5.842, 10.363, 17.468], [0.564, 4.901, 21.687], [7.608, 10.513, 19.601], [8.142, 7.637, 15.842], [5.476, 3.019, 18.63], [5.817, 9.034, 21.401], [4.029, 7.614, 19.398], [2.313, 6.313, 21.206], [2.129, 8.419, 18.026], [5.638, 6.314, 19.098], [7.561, 3.459, 23.214], [7.563, 10.15, 21.682], [9.31, 3.788, 21.398], [9.383, 6.266, 19.092], [9.313, 9.034, 21.398], [0.563, 10.149, 21.683], [7.558, 1.017, 23.156], [9.167, 10.389, 17.603], [7.558, 9.109, 17.249], [0.332, 4.456, 15.801], [9.31, 2.313, 22.784], [5.812, 3.787, 21.4], [1.097, 3.717, 17.783], [5.815, 6.316, 21.208], [0.669, 5.083, 19.397], [0.617, 2.389, 19.409], [9.71, 0.769, 15.711], [10.403, 2.103, 17.147], [4.065, 1.014, 23.155], [2.315, 3.784, 21.395], [0.564, 3.457, 23.207], [9.424, 1.3, 19.028], [5.811, 1.064, 21.196], [4.064, 8.709, 23.212], [0.48, 7.647, 19.693], [2.314, 9.034, 21.398], [8.773, 8.107, 18.557], [5.815, 7.563, 22.795], [2.264, 8.762, 14.477], [9.523, 6.028, 15.868], [5.812, 2.31, 22.785], [10.563, 6.892, 17.363], [4.024, 5.035, 19.583], [0.556, 1.016, 23.155], [6.039, 1.13, 19.024], [8.044, 10.054, 15.413], [2.201, 6.679, 19.105], [6.167, 2.804, 15.957], [3.843, 5.331, 12.227], [0.579, 10.322, 19.398], [7.561, 6.267, 23.172], [9.313, 7.564, 22.794], [4.061, 3.456, 23.214], [4.064, 4.901, 21.689], [2.311, 1.062, 21.202], [2.861, 2.856, 18.554], [4.064, 6.266, 23.164], [4.097, 10.564, 19.505], [4.128, 3.703, 18.765], [1.548, 7.241, 13.621], [9.907, 10.25, 13.71], [7.8, 2.315, 18.409], [4.126, 7.535, 16.362], [1.521, 3.528, 10.611], [8.923, 4.945, 17.609], [4.688, 1.864, 13.916], [8.792, 8.727, 14.323], [0.448, 9.534, 16.306], [2.59, 6.037, 14.52], [3.837, 5.818, 16.111], [10.679, 8.736, 18.166], [2.14, 3.686, 13.315], [7.993, 4.698, 15.373], [1.225, 3.097, 14.871], [1.992, 10.106, 15.627], [2.567, 5.472, 17.418], [3.347, 4.838, 13.562], [10.345, 7.443, 14.507], [5.49, 5.316, 17.28], [2.944, 10.632, 17.168]]}, "run_times": ["melt and quench of 2 cells with the learned potential PET-MAD, 64 runs (166 atoms): 2,324 to 5,666 s each on 4 vCPUs (AMD EPYC, Intel Xeon).", "r²SCAN relaxation, 128 runs (166 atoms): 115 to 806 s each on 16 vCPUs (AMD EPYC, Intel Xeon).", "HSE06 single point, 4 runs (166 atoms): 637 to 804 s each on 16 vCPUs (AMD EPYC, Intel Xeon)."]}